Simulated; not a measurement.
{"formula": "P4O7S", "space_group": "P-1", "property": "relaxed structure and formation energy", "method": {"name": "r²SCAN+rVV10", "program": "dft", "known_error": "On crystals of molecules or chains in our tests, it missed measured formation enthalpies by 0.07 eV per atom and volumes by 3% on average. Its competing phases and elements may have used any of our builds. Put on one zero, their energies agreed within 0.13 meV per atom in nine of ten, but about one magnetic run in fifty ended in another state."}, "notes": ["A learned potential took the relaxation's first steps, and DFT finished it. No distortion of lower symmetry was looked for, except any that an order of spins or orbitals brings, so the crystal may be unstable against one.", "The hull is built from a list of measured and predicted phases of these elements, in the same method. Most of those were relaxed by a learned potential and then loosely by DFT, which in a few left the potential's cell as it was.", "The cohesive energy is relative to free atoms, and not to free molecules.", "A label such as P1 counts that element's sites, in the structure's order.", "Our list of phases has no other structure of this formula, so none was compared.", "In a crystal of molecules, the gap in r²SCAN+rVV10 was typically 35 to 45% narrower than by G₀W₀ in our tests."], "values": {"formation_energy_eV_per_atom": -1.717, "energy_above_hull_meV_per_atom": 80, "cohesive_energy_eV_per_atom": 4.82, "band_gap_eV": 4.3, "gap_is_direct": false, "least_direct_gap_eV": 4.42, "density_g_per_cm3": 2.46, "volume_Å3_per_atom": 15.04, "magnetic_order": "none", "dimensions_of_bonding": 0, "is_polar": false, "nearest_neighbours_Å": {"P–O": 1.45, "P–S": 1.88}, "neighbours": {"P1 and P4": "3 O at 1.63 to 1.69 Å", "P2": "4 O (1 at 1.45, 2 at 1.58 and 1 at 1.61 Å)", "P3": "3 O (2 at 1.60 and 1 at 1.63 Å) and 1 S at 1.88 Å", "O1, O2, O3, O5, O6 and O7": "2 P at 1.58 to 1.69 Å (122 to 131° apart)", "O4": "1 P at 1.45 Å", "S": "1 P at 1.88 Å"}, "lowest_mixture_of_other_formulas": [{"formula": "P2O5", "space_group": "Pnma", "share_of_atoms": 0.817, "formation_energy_eV_per_atom": -2.163, "structure_is_from": "the Materials Project"}, {"formula": "PS", "space_group": "P2_1/c", "share_of_atoms": 0.167, "formation_energy_eV_per_atom": -0.182, "structure_is_by_analogy": true}, {"formula": "P", "share_of_atoms": 0.017}], "energy_above_that_mixture_meV_per_atom": 80}, "structure": {"cell": {"a": 6.654, "b": 7.1, "c": 7.942, "alpha": 92.94, "beta": 104.65, "gamma": 94.32}, "sites": [["P", "2i", 0.132, 0.2692, 0.2765], ["P", "2i", 0.2063, 0.0244, 0.8504], ["P", "2i", 0.2387, 0.7493, 0.5907], ["P", "2i", 0.2765, 0.6424, 0.9452], ["O", "2i", -0.0078, 0.7093, 0.5639], ["O", "2i", 0.034, 0.0455, 0.2027], ["O", "2i", 0.0219, 0.6189, 0.8708], ["O", "2i", 0.256, 0.2229, 0.9113], ["O", "2i", 0.2795, 0.9657, 0.6788], ["O", "2i", 0.3078, 0.8798, 0.9844], ["O", "2i", 0.337, 0.6325, 0.7531], ["S", "2i", 0.3409, 0.7116, 0.3925]], "relaxed_in": "r²SCAN+rVV10", "before_relaxation": {"source": "a calculated one from the Materials Project", "space_group": "P-1", "cell": {"a": 7.184, "b": 7.42, "c": 8.477, "alpha": 93.47, "beta": 103.98, "gamma": 95.37}, "sites": [["P", "2i", 0.1083, 0.2683, 0.2757], ["P", "2i", 0.208, 0.0183, 0.8504], ["P", "2i", 0.2405, 0.7554, 0.6004], ["P", "2i", 0.2673, 0.6488, 0.932], ["O", "2i", 0.0094, 0.7129, 0.5746], ["O", "2i", 0.0178, 0.0514, 0.2018], ["O", "2i", 0.0292, 0.6222, 0.8632], ["O", "2i", 0.2565, 0.2097, 0.9112], ["O", "2i", 0.2794, 0.9643, 0.6879], ["O", "2i", 0.2992, 0.8776, 0.9749], ["O", "2i", 0.3284, 0.641, 0.7521], ["S", "2i", 0.3371, 0.7216, 0.4141]]}}, "notes_on_the_results": {"notes": ["Through their 3 O, P1 and P4 each share corners with 3 P (P–O–P 124 to 131°). Through its 4 O, P2 shares corners with 3 P (P–O–P 122 to 125°). Through its 3 O and 1 S, P3 shares corners with 3 P (P–O–P 122 to 126°).", "The strongest bonds, judged by their lengths, form separate P₄O₇S groups, and the shortest contact between those is O–O at 2.78 Å.", "The formation energy is relative to black P (measured enthalpies usually start from red P or else from white P, which lies higher), O₂ molecules and orthorhombic S₈.", "The PS in the mixture lies 24 meV per atom below a measured form, which is in space group C2/c (COD 2106562).", "No moments survive from a start with parallel spins.", "The band gap is indirect, from the zone-boundary point k = (0.5, 0, −0.5) to the zone-boundary point k = (0, 0, 0.5). The least direct gap lies at the zone-boundary point k = (0.5, 0, −0.5). Here k is in the reciprocal axes of the conventional cell."]}, "run_times": {"relaxation_and_ground_state": ["The learned potential PET-MAD, first guess at the structure, which DFT may not use (24 atoms): 21 s on 4 vCPUs (AMD EPYC).", "r²SCAN+rVV10 single point (24 atoms, 24 k-points, spin-polarised): 15 s on 4 vCPUs (Intel Xeon 6975P-C).", "r²SCAN+rVV10 relaxation (24 atoms, 24 k-points, 12 steps): 48 s on 4 vCPUs (Intel Xeon Platinum 8488C).", "r²SCAN+rVV10 relaxation (24 atoms, 120 k-points, 2 steps): 3 s on one H100 GPU.", "r²SCAN+rVV10 single point with band energies, 3 runs (24 atoms, 36 k-points): from 20 s (bands at 113 k-points) to 41 s (bands at 29 k-points) on 4 vCPUs, summing to 88 s.", "Together these used 11 vCPU-minutes and 3 s of an H100."]}}